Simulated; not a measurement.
{"formula": "HgCd2O3", "space_group": "Imm2", "property": "surface energy and work function", "of": {"face": "(1 1 0)", "termination": "half a plane of Hg, with O at 0.59 Å beneath it as cut"}, "method": {"name": "r²SCAN on a slab", "program": "dft", "known_error": "In our r²SCAN tests, work functions were 0.2 eV too low on average and up to 0.7 (37 faces of 16 crystals), and five elements' mean surface energies within 21% of measurement; compounds' are untested."}, "notes": ["The surface stress is rough: in our test on one face of a metal, it went from 0.8 to 1.9 N/m with the mesh and the thickness.", "The cut leaves half of one plane on each side, and a face that ends in a whole plane can have very different values.", "The slab is bare and stoichiometric. A learned potential (PET-OMat) chose its cut and starting positions, from which r²SCAN relaxed it. A reconstruction may have been missed, and no other thickness was tried.", "The values leave out spin–orbit coupling.", "The remaining notes are on the crystal's structure and ground state.", "The ground state's two gaps alone don't show whether spin–orbit coupling has inverted the bands."], "caution": "Some of these results are doubtful; see the notes after them.", "structure": {"cell": {"a": 3.616, "b": 10.871, "c": 5.12}, "sites": [["Hg", "2a", 0, 0, 0], ["Cd", "4d", 0, 0.3329, 0.0072], ["O", "2b", 0, 0.5, 0.7689], ["O", "4d", 0, 0.1714, 0.7496]], "relaxed_in": "r²SCAN", "starting_structure": "a calculated one from the Alexandria database", "slab": {"atoms": 60, "thickness_A": 17.2, "surface_cell": {"a": 5.12, "b": 11.46, "gamma": 90.0}}}, "values": {"surface_energy_J_per_m2": 0.94, "work_function_eV": 6.03, "tensile_surface_stress_averaged_over_directions_N_per_m": -0.5, "outer_atoms_move_out_from_slab_middle_A": {"Hg": -1.13}}, "ground_state": {"method": "r²SCAN", "program": "dft", "energy_above_hull_meV_per_atom": 136, "magnetic_order": "none"}, "notes_on_the_results": {"notes": ["Relaxing moves Hg atoms by up to 1.2 Å, so the values are of a face that has rearranged, and may no longer end as it was cut.", "The slab has a gap of 0.12 eV, at whose middle the Fermi level is taken.", "The cut breaks 6.8 Cd–O (2.19 Å) and 6.8 Hg–O (2.26 to 2.27 Å) bonds per nm², for the two new faces together.", "Another cut of this face gives 0.82 J/m², as the mean of its two sides.", "The remaining notes are on the crystal's structure and ground state.", "Another structure of this formula, one from Alexandria in space group R-3m, lies 130 meV per atom below the crystal.", "The ground state's bands, in r²SCAN, touch or overlap only slightly, and that functional can close a real gap."]}, "run_times": {"this_property": ["The learned potential PET-OMat, first guess at the structure, which DFT may not use (6 atoms): 9 s on 4 vCPUs (AMD EPYC).", "The learned potential PET-OMat, screening and relaxations of candidate slabs, 3 runs (at most 112 atoms): from 95 s (1 face) to 7.7 min (14 faces) on 16 vCPUs (AMD EPYC), summing to 11 min.", "r²SCAN relaxation in a fixed cell, 4 runs (cell with vacuum): from 35 s (18 atoms, 60 k-points, 6 steps) to 5.6 min (60 atoms, 24 k-points, 13 steps) on 16 vCPUs (AMD EPYC), summing to 11 min.", "r²SCAN single point, 7 runs: from 41 s (12 atoms, 972 k-points) to 4.1 min (60 atoms, 54 k-points, cell with vacuum) on 16 vCPUs, summing to 12 min.", "r²SCAN single point (6 atoms, 1,890 k-points): 1.9 min on 4 vCPUs (Intel Xeon).", "r²SCAN single point with band energies, 3 runs (cell with vacuum): from 2.0 min (36 atoms, 81 k-points, bands at 20 k-points) to 3.8 min (60 atoms, 54 k-points, bands at 17 k-points) on 16 vCPUs (AMD EPYC), summing to 8.0 min.", "Together these used 11 vCPU-hours.", "These runs were for 4 cuts of its faces together."]}}